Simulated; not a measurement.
{"formula": "BaSrCu3CmO7", "space_group": "Pmm2", "property": "magnetic ground state among collinear orders", "method": {"name": "r²SCAN+U (U = 3 eV on Cu)", "program": "dft", "known_error": "It can choose the wrong order, or give one to a crystal that really has none, and on three antiferromagnets of divalent Cu in our tests, r²SCAN with a U made the strongest coupling 1.3 to 1.9 times the measured one."}, "notes": ["The moments are spins alone, and a site's is that within a sphere whose radius is about 0.4 of its atom's shortest bond.", "A label such as Cu1 counts that element's sites, in the structure's order.", "The values with spin–orbit coupling rest on a further run, with no atom moved and the spins started along c. All the others leave it out.", "Nearly all the compounds of Cm from which the hull is built are copies of like elements' compounds, so a missing competing phase is likelier than usual.", "The fillings of the 5f orbitals in these states weren't compared, so some of the difference between them may not be a coupling of the spins."], "caution": "Some of these results are doubtful; see the notes after them.", "structure": {"cell": {"a": 3.795, "b": 3.903, "c": 11.594}, "sites": [["Ba", "1a", 0, 0, 0], ["Sr", "1a", 0, 0, 0.3567], ["Cu", "1d", 0.5, 0.5, 0.1811], ["Cu", "1d", 0.5, 0.5, 0.522], ["Cu", "1d", 0.5, 0.5, 0.8265], ["Cm", "1a", 0, 0, 0.6736], ["O", "1b", 0, 0.5, 0.5479], ["O", "1b", 0, 0.5, 0.7994], ["O", "1c", 0.5, 0, 0.188], ["O", "1c", 0.5, 0, 0.5447], ["O", "1c", 0.5, 0, 0.8008], ["O", "1d", 0.5, 0.5, 0.0211], ["O", "1d", 0.5, 0.5, 0.3395]], "relaxed_in": "r²SCAN+U (U = 3 eV on Cu)", "starting_structure": "a guess, made by putting other elements into another crystal's structure, with its cell estimated from like compounds, by learned potentials and a fit to DFT's volumes"}, "values": {"magnetic_order": "antiferromagnetic", "kind_of_order_is_decided_in_this_method": true, "net_moment_μB_per_formula_unit": 0.0, "site_moments_μB": {"Cu1": [0.03, -0.03], "Cu2": [0.6, -0.6], "Cu3": [0.59, -0.59], "Cm": [6.27, -6.27]}, "with_spin_orbit": {"sizes_of_spin_moments_μB": {"Cu": {"from": 0.04, "to": 0.6}, "Cm": 6.05}}, "without_it_on_the_same_k_points": {"sizes_of_spin_moments_μB": {"Cu": {"from": 0.04, "to": 0.6}, "Cm": 6.28}}, "list_of_orders": [{"order": "the ground state's order (spins opposed in half of the Cm–Cu2 pairs at 3.27 Å, none of the Cu2–Cu3 pairs at 3.63 Å, all of the Cu2–Cu2 pairs at 3.78 Å, all of the Cu3–Cu3 pairs at 3.78 Å and all of the Cu2–Cu2 pairs at 3.91 Å)", "energy_meV_per_magnetic_atom": -78}, {"order": "spins opposed in half of the Cm–Cu2 pairs at 3.27 Å, all of the Cu2–Cu3 pairs at 3.63 Å, all of the Cu2–Cu2 pairs at 3.78 Å, all of the Cu3–Cu3 pairs at 3.78 Å and all of the Cu2–Cu2 pairs at 3.91 Å", "energy_meV_per_magnetic_atom": -76}, {"order": "spins opposed in half of the Cm–Cu2 pairs at 3.27 Å, all of the Cu2–Cu3 pairs at 3.63 Å, none of the Cu2–Cu2 pairs at 3.78 Å, none of the Cu3–Cu3 pairs at 3.78 Å and all of the Cu2–Cu2 pairs at 3.91 Å", "energy_meV_per_magnetic_atom": -40}, {"order": "parallel spins", "energy_meV_per_magnetic_atom": 0}]}, "ground_state": {"method": "r²SCAN+U", "program": "dft", "energy_above_hull_meV_per_atom": 37}, "notes_on_the_results": {"notes": ["By their coarse meshes of k-points, the list's energies can be several meV off.", "Two compounds that might be among its lowest competing phases, Ba₈Sr₂Cu₁₅Cm₅O₃₅ (structure by analogy, space group Pmm2, with 65 atoms in its primitive cell) and Ba₅Sr₂Cu₅Cm₈O₂₅ (structure by analogy, space group Pbam, with 90 atoms in its primitive cell), went uncalculated, so the energy above the hull may be too low.", "Spins are opposed in half of the Cm–Cu2 pairs at 3.24 Å and in half of the Cm–Cu3 pairs at 3.25 Å. The spins form alternating (110) layers, 2.7 Å apart. The pairs that O bridges at over 140° are Cu–O–Cu at 3.80 Å (161 to 162°) and 3.90 Å (163 to 165°), all opposed.", "This is the lowest state found from 14 collinear starts. The list's distances and energies, per magnetic atom, are from rougher runs with fewer k-points, on the structure relaxed from parallel spins. With the two compared states relaxed and with the full k-points, this state lies 85 meV per magnetic atom below parallel spins. The list leaves out further states, from −39 up. The atoms that count as magnetic here are 2/3 of the Cu and all of the Cm.", "The electrons with a U may settle in several states, and this is the lowest that a search found in this cell.", "The crystal comes out as a metal with its U, which suits insulators: a U favours moments, and an order of charges or orbitals that would open a gap can be missed."]}}